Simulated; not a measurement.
{"formula": "SrCo2In5", "space_group": "Immm", "property": "altermagnetism and spin splitting", "method": {"name": "r²SCAN", "program": "dft", "known_error": "Its classing of a given order agreed with a second analysis for all 137 antiferromagnets in our tests, so it is as sure as the calculated order and structure."}, "notes": ["The remaining notes are on the crystal's structure and ground state.", "r²SCAN puts the magnetic metals Cr, Fe and Co too low in energy beside many of their compounds, so one that has been made can seem unstable, most of all where that element is among its competing phases.", "r²SCAN can give a metal moments that are too large, or that the real one lacks, and can choose the wrong order."], "caution": "The crystal's structure or ground state is in some doubt; see the notes after the results.", "values": {"is_altermagnet": false, "largest_spin_moment_within_a_sphere_μB": 1.54}, "structure": {"cell": {"a": 4.314, "b": 7.802, "c": 10.802}, "sites": [["Sr", "2a", 0, 0, 0], ["Co", "4j", 0.5, 0, 0.263], ["In", "2d", 0.5, 0, 0.5], ["In", "8l", 0, 0.1969, 0.3435]], "relaxed_in": "r²SCAN", "starting_structure": "a guess, made by putting other elements into a known structure and scaling its cell"}, "ground_state": {"method": "r²SCAN", "program": "dft", "energy_above_hull_meV_per_atom": 134, "magnetic_order": "antiferromagnetic"}, "notes_on_the_results": {"notes": ["In the calculated order, spins are parallel out to 4.31 Å, and opposed in half of the Co–Co pairs at 4.47 Å and in all at 5.12 Å. The real crystal's pattern can be another.", "It isn't an altermagnet, since a translation takes one spin's atoms to the other's, which makes the two spins' bands the same at every k-point. None of the orders that were searched is one.", "The remaining notes are on the crystal's structure and ground state.", "In its magnetic order, a distortion strains the crystal by up to 0.3% and shifts atoms by up to 0.01 Å, which is averaged out in the structure that is given."]}}